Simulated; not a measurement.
{"formula": "Cd6FeO8", "space_group": "I4/mmm", "property": "magnetic ordering temperature, exchange couplings and magnons", "method": {"name": "r²SCAN+U (U = 2.5 eV on Fe) fit to collinear orders' energies, with a classical Monte Carlo", "program": "The DFT code and UppASD 6.0.2", "known_error": "On oxides and fluorides with a U it was mostly too low, and came within a quarter of the measured ordering temperature for 7 of 9 in our first test but only 1 of 11 in a second, where it gave 0.1 to 2 times the measured one, and it was far too high for a ferromagnetic iodide."}, "notes": ["The couplings are from the energies of collinear orders, with the relaxed crystal held. 6 runs were made, in cells of up to 30 atoms. The k-meshes have 60 to 75 points.", "They are fitted to E = −Σ J e·e over pairs of unit vectors, so a positive J favours parallel spins. There are 3 couplings, out to 9.2 Å, which take in those of longer bonds. They have as many terms as there are energies, so nothing tests the fit.", "The Curie–Weiss temperature is much rougher than an ordering temperature, and can have the wrong sign where couplings compete.", "A coupling's neighbours are the number of such pairs that an atom of its first site has, on average.", "With the same couplings, quantum spins S would have mean-field and Curie–Weiss temperatures (S + 1)/S times as large as these classical ones.", "With a U the couplings and magnons may still be too strong. Classical spins order too low, which can hide that in the temperature.", "The remaining notes are on the crystal's structure and ground state.", "In our tests on oxides, the gap in r²SCAN with a U missed measured ones by 0.5 eV on average, and was about as often too wide as too narrow.", "r²SCAN+U can choose the wrong magnetic order, or give one to a crystal that really has none.", "With a U, an order of the d orbitals can distort a crystal far more than it really does."], "values": {"curie_temperature_K": 12, "mean_field_temperature_K": 17, "curie_weiss_temperature_K": 17, "model_keeps_the_order": true, "magnon_bandwidth_meV": 5.6, "spin_wave_stiffness_meV_Å2": 11, "exchange_stiffness_pJ_per_m": 0.09, "mean_spins_with_what_they_induce_μB": {"Fe": 4.0}, "chief_couplings": [{"pair": "Fe–Fe", "distance_Å": 6.51, "neighbours": 4, "J_meV": -0.16}, {"pair": "Fe–Fe", "distance_Å": 6.59, "neighbours": 8, "J_meV": 0.7}, {"pair": "Fe–Fe", "distance_Å": 9.21, "neighbours": 4, "J_meV": -0.11}]}, "structure": {"cell": {"a": 6.512, "c": 9.435}, "sites": [["Cd", "4c", 0, 0.5, 0], ["Cd", "8f", 0.25, 0.25, 0.25], ["Fe", "2a", 0, 0, 0], ["O", "4d", 0, 0.5, 0.25], ["O", "4e", 0, 0, 0.2268], ["O", "8h", 0.2071, 0.2071, 0]], "relaxed_in": "r²SCAN+U (U = 2.5 eV on Fe)", "starting_structure": "a calculated one, made by putting other elements into a structure from the Materials Project or the Crystallography Open Database and relaxing it with the learned potential PET-OMat"}, "ground_state": {"method": "r²SCAN+U", "program": "dft", "energy_above_hull_meV_per_atom": 47, "magnetic_order": "ferromagnetic"}, "notes_on_the_results": {"notes": ["All of one atom's couplings add up to: Fe +4.50 meV.", "In the model this order is stable against every small turn, so no spiral, canting or other order lies lower.", "The magnons are from linear spin-wave theory without anisotropy. Their stiffness is the geometric mean of three principal values that run from 6.9 to 31 meV Å².", "The remaining notes are on the crystal's structure and ground state.", "The crystal's relaxation began in space group Fm-3m with 15 atoms in the primitive cell, and didn't keep that symmetry."]}, "run_times": {"this_property": ["r²SCAN+U single point, 6 runs (30 atoms, spin-polarised): from 16 s (75 k-points) to 42 s (64 k-points) on 16 vCPUs (Intel Xeon), summing to 2.3 min.", "UppASD, classical Heisenberg Monte Carlo temperature scan with the model's ground state and spin waves (1 spin and 8 couplings per cell, supercells of some thousands of spins): 14 s on 16 vCPUs (Intel Xeon).", "Together these used 41 vCPU-minutes."]}}